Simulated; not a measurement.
{"formula": "EuPd2As2", "space_group": "I4/mmm", "property": "Mössbauer parameters", "of": {"nucleus": "151Eu"}, "method": {"name": "r²SCAN", "program": "dft", "known_error": "In our tests its isomer shifts missed 26 measured ones by 1.3 mm/s on average, of a range of 14."}, "notes": ["The parameters are for atoms at rest. Velocities are for the γ ray of 21.54 keV. The coupling is eQVzz, for the ground level's tabulated quadrupole moment Q of +903 mb (Stone, IAEA, INDC(NDS)-0833, 2021).", "The isomer shift is against EuF₃, from the density at the nucleus by a straight line that is fitted to the measured shifts of 26 sites. It spreads the shifts of Eu(II) about half as widely again as they are measured. For Eu(III) it has held only in oxides and a fluoride. Beside Cl and Br, r²SCAN left that ion partly divalent, and its shift 4 mm/s too low. We haven't compared this nucleus's calculated couplings with measured ones.", "Spin–orbit coupling is left out, which can move the gradients at and beside Eu. In our tests it moved some heavy elements' by next to nothing, and Bi's in Bi₂Se₃ by over half.", "The gradients are those of the magnetic state, whose order, uneven filling of the orbitals or slight distortion can give a site a gradient or an asymmetry that the structure's symmetry forbids.", "In a metal, Eu that is really trivalent or of intermediate valence can come out too nearly divalent, with a shift that is several mm/s too low.", "The remaining notes are on the crystal's structure and ground state.", "r²SCAN puts Eu's filled 4f levels too high, which narrows the gap of a compound of divalent Eu or closes it, and its volume can be 5% too small.", "r²SCAN can choose the wrong magnetic order in a metal."], "values": {"sites": {"Eu": {"isomer_shift_mm_per_s": -10.3, "quadrupole_coupling_mm_per_s": -2.82, "Vzz_1e21_V_per_m2": -2.25, "asymmetry": 0.1, "Vzz_axis": "along c"}}}, "structure": {"cell": {"a": 4.326, "c": 10.321}, "sites": [["Eu", "2a", 0, 0, 0], ["Pd", "4d", 0, 0.5, 0.25], ["As", "4e", 0, 0, 0.3793]], "relaxed_in": "r²SCAN", "starting_structure": "a calculated one from the Materials Project"}, "ground_state": {"method": "r²SCAN", "program": "dft", "energy_above_hull_meV_per_atom": 0, "magnetic_order": "antiferromagnetic"}, "notes_on_the_results": {"notes": ["No hyperfine field is given, since in our tests at Eu and Gd its contact part was 3 to 8 times the whole measured field."]}, "run_times": {"this_property": ["r²SCAN single point with electric field gradients, 2 runs (10 atoms, spin-polarised): 61 s (960 k-points) and 3.9 min (2,304 k-points) on 16 vCPUs (AMD EPYC)."]}}